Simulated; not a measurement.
{"formula": "Ti3C2N", "space_group": "Immm", "property": "surface energy and work function", "of": {"face": "(1 0 1)", "termination": "TiC, with TiN at 0.96 Å beneath it as cut"}, "method": {"name": "r²SCAN on a slab", "program": "dft", "known_error": "In our r²SCAN tests, work functions were 0.2 eV too low on average and up to 0.7 (37 faces of 16 crystals), and five elements' mean surface energies within 21% of measurement; compounds' are untested."}, "notes": ["The surface stress is rough: in our test on one face of a metal, it went from 0.8 to 1.9 N/m with the mesh and the thickness.", "The cut breaks 48.5 Ti–Ti (3.03 to 3.05 Å), 19.4 Ti–C (2.14 to 2.15 Å) and 9.7 Ti–N (2.15 Å) bonds per nm², for the two new faces together.", "The slab is bare and stoichiometric. A learned potential (PET-OMat) chose its cut and starting positions, from which r²SCAN relaxed it. A reconstruction may have been missed, and no other thickness was tried."], "values": {"surface_energy_J_per_m2": 2.55, "work_function_eV": 3.68, "tensile_surface_stress_averaged_over_directions_N_per_m": 0.9, "outer_atoms_move_out_from_slab_middle_A": {"Ti": -0.15, "C": -0.01}}, "structure": {"cell": {"a": 3.035, "b": 4.291, "c": 9.117}, "sites": [["Ti", "2a", 0, 0, 0], ["Ti", "4i", 0, 0, 0.3326], ["C", "4j", 0.5, 0, 0.1672], ["N", "2d", 0.5, 0, 0.5]], "relaxed_in": "r²SCAN", "starting_structure": "a calculated one from the Alexandria database", "slab": {"atoms": 30, "thickness_A": 14.4, "surface_cell": {"a": 4.29, "b": 5.26, "gamma": 114.1}}}, "ground_state": {"method": "r²SCAN", "program": "dft", "energy_above_hull_meV_per_atom": 0, "magnetic_order": "none"}, "run_times": {"this_property": ["The learned potential PET-OMat, first guess at the structure, which DFT may not use (6 atoms): 13 s on 4 vCPUs (AMD EPYC).", "The learned potential PET-OMat, screening and relaxations of candidate slabs, 3 runs (at most 112 atoms): from 37 s (1 face) to 2.6 min (14 faces) on 16 vCPUs (AMD EPYC), summing to 3.9 min.", "r²SCAN relaxation in a fixed cell, 3 runs (cell with vacuum, 5 steps): from 23 s (30 atoms, 48 k-points) to 28 s (30 atoms, 81 k-points) on 16 vCPUs (AMD EPYC), summing to 79 s.", "r²SCAN single point, 5 runs: from 13 s (6 atoms, 3,887 k-points) to 35 s (30 atoms, 169 k-points, cell with vacuum) on 16 vCPUs (AMD EPYC), summing to 2.1 min.", "r²SCAN single point (6 atoms, 3,348 k-points): 53 s on 4 vCPUs (AMD EPYC).", "Together these used 2.0 vCPU-hours.", "These runs were for 3 cuts of its faces together."]}}